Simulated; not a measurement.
{"material": "Fddd TiSi₂(111) on Fm-3m HfN(100)", "family": "joints between two conductors", "design": {"substrate": "HfN", "film": "TiSi2", "fit": 1}, "method": "One abrupt interface between two stoichiometric slabs in vacuum, at 0 K, with the film strained to the substrate. Indices are on the axes of each space group's standard setting. Each crystal was relaxed beforehand in r²SCAN+rVV10 in VASP. The learned potential PET-MAD ranked its faces and endings, and with D3 chose the arrangement, and but for magnetic metals and some other magnets set the film's thinning and inner displacements and each slab's far face, which DFT holds as they are. r²SCAN+rVV10 in our DFT code (PAW, 480 eV, dipole correction) relaxed up to 6 Å on each side of the interface, and the same atoms of each slab alone, for up to three pairs of endings. The values are those of the pair with the highest work of separation less the cost of its two cuts, which is the potential's less what the bare slabs gain in DFT.", "check_against_measurements": {"summary": "The works were compared with published values for 30 pairs. The 6 pairs of solid elements, whose values rest on estimated surface energies, were 0.27 J/m² off (root mean square), but the 24 of a metal on a carbide, nitride or boride, mostly measured as liquid drops and then raised by 28% (the median by which the solid metals' calculated surface energies exceed their liquids' measured surface tensions), were 1.3 J/m² too high on average, and their differences hardly beat predicting none (1.15 against 1.26 J/m²). The work functions of 41 faces, nearly all of elements, were 0.31 eV off, and 0.11 eV too low on average. Works between other compounds, and the distance, are unchecked. About a fifth of the library was added after this comparison: most of its magnets, ordered alloys and semimetals, every crystal of over 24 atoms, and those with Pr, Nd or a noble gas.", "properties": {"work of separation": {"bar": "missed, with an error in a change of 1.18 J/m², against a bar of 0.45 and 1.44 for predicting no change", "least_change_taken_as_resolved": "1.45 J/m²"}, "contact potential": {"bar": "missed, with an error in a change of 0.41 eV, against a bar of 0.30 and 0.82 for predicting no change", "least_change_taken_as_resolved": "0.45 eV"}}}, "warnings": ["Nothing tests how far the two crystals would react in time, or whether this interface could be grown. Other faces, endings or oxygen contents can give very different values."], "caution": "Some of these results are doubtful; see the notes after them.", "substrate": {"formula": "HfN", "space_group": "Fm-3m", "lattice_lengths_A": [4.514, 4.514, 4.514], "face": "(100)", "cells_in_the_ending": 1, "outer_planes_before_relaxing": "HfN, HfN at 2.3 Å", "on_the_relaxed_bare_face": "each element's outermost atom lies at a depth of 0.0 Å for N and 0.2 Å for Hf", "bare_work_function_eV": 2.18}, "film": {"formula": "TiSi2", "space_group": "Fddd", "lattice_lengths_A": [4.777, 8.226, 8.508], "face": "(111)", "cells_in_the_ending": 1, "outer_planes_before_relaxing": "Si, Si at 0.9 Å, Ti at 1.3 Å, Ti at 2.2 Å (the cut goes through a plane of Si₂, and leaves it partly filled, with Si)", "on_the_relaxed_bare_face": "each element's outermost atom lies at a depth of 0.0 Å for Si and 1.0 Å for Ti", "note": "The lattice lengths are the unstrained crystal's, and the bare levels the strained film's.", "bare_work_function_eV": 4.64}, "fit": "4 cells of TiSi₂(111) on 9 of HfN(100), with [1-21] along [011], in 91.7 Å² and 204 atoms; the film is strained by +4.3% and −2.3% in the plane and −0.6% along its normal", "values": {"work_of_separation_J_per_m2": 2.01, "shortest_distance_across_A": 1.96, "contact_potential_eV": 2.45}, "standard_errors": {}, "definitions": {"work_of_separation_J_per_m2": "The energy to part the interface into two relaxed slabs, with the film still strained.", "shortest_distance_across_A": "The shortest distance between an atom of the substrate and one of the film.", "contact_potential_eV": "The film's work function less the substrate's, on the bare faces that join."}, "search": ["the learned potential PET-MAD, with D3's dispersion, relaxed 32 placings, and has a work of separation of 2.03 J/m² for this one", "HfN ends, before relaxing and in one cell of its face, in HfN, HfN at 2.3 Å", "TiSi₂ ends, before relaxing and in one cell of its face, in Si, Si at 0.9 Å, Ti at 1.3 Å, Ti at 2.2 Å (the cut goes through a plane of Si₂, and leaves it partly filled, with Si)"], "other_endings": [], "bonding": "shortest distance across 1.96 Å (Si–N, the film's atom first); contacts within 1.17 times their covalent radii and 0.7 Å of both atoms' shortest: Si–N 2.2 per nm² at 1.96–1.99 Å, Si–Hf 15.3 per nm² at 2.56–3.34 Å, Ti–Hf 6.5 per nm² at 2.98–3.47 Å", "structure": {"cell_A": [[-9.576, 0.0, 0.0], [-3.192, -9.576, 0.0], [0.0, 0.0, 40.32]], "symbols": "Hf N Hf N Hf N Hf N Hf N Hf N Hf N Hf N Hf N Hf N Hf N Hf N Hf N Hf N Hf N Hf N Hf N Hf N Hf N Hf N Hf N Hf N Hf N Hf N Hf N Hf N Hf N Hf N Hf N Hf N Hf N Hf N Hf N Hf N Hf N Hf N Hf N Hf N Hf N Hf N Hf N Hf N Hf N Hf N Hf N Hf N Hf N Hf N Hf N Hf N Hf N Hf N Hf N Hf N Si Si Ti Ti Si Si Si Si Ti Ti Si Si Si Si Ti Ti Si Si Si Si Ti Ti Si Si Si Si Ti Ti Si Si Si Si Ti Ti Si Si Si Si Ti Ti Si Si Si Si Ti Ti Si Si Si Si Ti Ti Si Si Si Si Ti Ti Si Si Si Si Ti Ti Si Si Si Si Ti Ti Si Si Si Si Ti Ti Si Si Si Si Ti Ti Si Si Si Si Ti Ti Si Si Si Si Ti Ti Si Si", "substrate_atoms": 108, "positions_from_the_learned_potential_A": [[-7.98, -4.79, 6.77], [-9.57, -6.38, 6.57], [-9.57, -6.38, 8.93], [-7.98, -4.79, 8.91], [-7.98, -4.79, 11.18], [-9.58, -6.38, 11.18], [-9.58, -6.38, 13.42], [-7.98, -4.79, 13.43], [-8.0, -4.79, 15.69], [-9.57, -6.37, 15.78], [-9.67, -6.39, 18.31], [-8.01, -4.78, 17.89], [-7.98, -1.6, 6.77], [-9.57, -3.19, 6.57], [-9.57, -3.19, 8.93], [-7.98, -1.6, 8.91], [-7.98, -1.6, 11.18], [-9.58, -3.19, 11.18], [-9.58, -3.19, 13.43], [-7.98, -1.59, 13.43], [-7.99, -1.61, 15.68], [-9.58, -3.19, 15.8], [-9.67, -3.17, 18.18], [-7.98, -1.63, 17.89], [-4.78, -4.79, 6.77], [-6.38, -6.38, 6.57], [-6.38, -6.38, 8.93], [-4.78, -4.79, 8.91], [-4.79, -4.79, 11.18], [-6.38, -6.38, 11.18], [-6.39, -6.38, 13.43], [-4.79, -4.79, 13.4], [-4.8, -4.8, 15.66], [-6.38, -6.38, 15.77], [-6.36, -6.36, 18.09], [-4.77, -4.82, 17.83], [-4.78, -1.6, 6.77], [-6.38, -3.19, 6.57], [-6.38, -3.19, 8.93], [-4.78, -1.6, 8.91], [-4.79, -1.6, 11.18], [-6.38, -3.19, 11.18], [-6.38, -3.19, 13.45], [-4.79, -1.59, 13.44], [-4.78, -1.58, 15.7], [-6.39, -3.19, 15.78], [-6.36, -3.18, 18.06], [-4.78, -1.6, 17.97], [-7.98, -7.98, 6.77], [-6.38, -0.0, 6.57], [-6.38, -0.0, 8.93], [-7.98, -7.98, 8.91], [-7.98, -7.98, 11.18], [-6.38, -0.0, 11.18], [-9.57, -9.58, 13.45], [-7.98, -7.98, 13.42], [-7.97, -7.96, 15.68], [-9.57, -9.58, 15.76], [-9.49, -9.45, 17.99], [-7.97, -7.93, 17.83], [-11.17, -4.79, 6.77], [-3.19, -6.38, 6.57], [-3.19, -6.38, 8.93], [-11.17, -4.79, 8.91], [-1.6, -4.79, 11.18], [-3.19, -6.38, 11.18], [-3.19, -6.38, 13.44], [-11.17, -4.79, 13.41], [-11.15, -4.79, 15.66], [-3.19, -6.4, 15.77], [-3.14, -6.38, 18.05], [-1.6, -4.78, 17.83], [-1.59, -1.6, 6.77], [-3.19, -3.19, 6.57], [-3.19, -3.19, 8.93], [-1.59, -1.6, 8.91], [-1.6, -1.6, 11.18], [-3.19, -3.19, 11.18], [-3.2, -3.19, 13.44], [-1.6, -1.59, 13.41], [-1.6, -1.58, 15.67], [-3.19, -3.19, 15.75], [-3.24, -3.25, 17.96], [-1.63, -1.56, 17.8], [-4.78, -7.98, 6.77], [-3.19, -0.0, 6.57], [-3.19, -0.0, 8.93], [-4.78, -7.98, 8.91], [-4.79, -7.98, 11.18], [-3.19, -0.0, 11.18], [-3.19, -0.0, 13.42], [-4.79, -7.98, 13.42], [-4.8, -8.0, 15.67], [-6.39, -9.58, 15.77], [-3.23, -0.03, 18.34], [-4.82, -8.04, 17.84], [-11.17, -7.98, 6.77], [-9.57, -0.0, 6.57], [-9.57, -0.0, 8.93], [-11.17, -7.98, 8.91], [-11.17, -7.98, 11.18], [0.0, 0.0, 11.18], [-9.57, -0.0, 13.43], [-11.17, -7.98, 13.41], [-11.16, -7.97, 15.66], [-12.76, -9.57, 15.78], [-9.58, -0.03, 18.09], [-11.14, -7.96, 17.82], [-2.78, -5.17, 33.75], [-3.29, -1.4, 33.14], [-8.56, -1.18, 32.81], [-1.52, -3.08, 31.99], [-1.31, -0.47, 31.41], [-3.86, -2.38, 30.65], [-9.15, -2.25, 30.43], [-2.07, -4.08, 29.44], [-1.91, -1.52, 29.14], [-8.45, -1.04, 28.22], [-9.85, -3.24, 27.91], [-1.23, -0.36, 26.96], [-2.5, -2.62, 26.73], [-9.04, -2.12, 25.79], [-10.45, -4.32, 25.47], [-1.81, -1.42, 24.56], [-3.29, -3.68, 24.32], [-9.71, -3.12, 23.34], [-9.44, -0.59, 23.04], [-2.32, -2.6, 22.49], [-5.41, -9.54, 21.64], [-10.32, -4.18, 20.94], [-9.84, -1.61, 20.58], [-2.53, -2.32, 20.29], [-1.19, -0.39, 33.75], [-4.89, -6.18, 33.14], [-10.16, -5.97, 32.81], [-3.12, -7.87, 31.99], [-2.91, -5.26, 31.41], [-5.46, -7.16, 30.65], [-10.75, -7.04, 30.43], [-3.66, -8.87, 29.44], [-3.5, -6.31, 29.14], [-10.04, -5.83, 28.22], [-11.45, -8.03, 27.91], [-2.83, -5.14, 26.96], [-4.1, -7.4, 26.73], [-10.63, -6.9, 25.79], [-12.04, -9.1, 25.47], [-3.42, -6.24, 24.55], [-4.82, -8.44, 24.23], [-11.36, -7.91, 23.28], [-11.01, -5.39, 23.09], [-4.05, -7.25, 22.19], [-3.74, -4.63, 21.76], [-11.99, -8.84, 20.86], [-11.63, -6.34, 20.66], [-4.64, -7.87, 19.75], [-8.37, -7.57, 33.75], [-8.88, -3.79, 33.14], [-4.57, -3.58, 32.81], [-7.11, -5.48, 31.99], [-6.9, -2.86, 31.41], [-9.45, -4.77, 30.65], [-5.16, -4.65, 30.43], [-7.65, -6.48, 29.44], [-7.49, -3.91, 29.14], [-4.46, -3.44, 28.22], [-5.86, -5.64, 27.91], [-6.82, -2.75, 26.96], [-8.09, -5.01, 26.73], [-5.05, -4.51, 25.79], [-6.46, -6.71, 25.47], [-7.39, -3.83, 24.54], [-8.83, -6.07, 24.3], [-5.72, -5.5, 23.28], [-5.41, -2.95, 22.97], [-8.02, -4.96, 22.3], [-7.78, -2.42, 21.85], [-6.48, -6.67, 20.99], [-5.96, -4.12, 20.64], [-8.07, -4.86, 19.84], [-6.77, -2.78, 33.75], [-10.48, -8.58, 33.14], [-6.17, -8.36, 32.81], [-5.51, -0.69, 31.99], [-8.5, -7.65, 31.41], [-11.04, -9.56, 30.65], [-6.76, -9.43, 30.43], [-6.06, -1.69, 29.44], [-9.09, -8.7, 29.14], [-6.05, -8.23, 28.22], [-4.27, -0.85, 27.91], [-8.41, -7.54, 26.96], [-6.49, -0.22, 26.73], [-6.64, -9.3, 25.79], [-4.86, -1.92, 25.47], [-9.02, -8.65, 24.54], [-7.23, -1.25, 24.24], [-4.17, -0.72, 23.23], [-7.06, -7.82, 23.11], [-6.52, -0.12, 22.09], [-9.4, -7.06, 21.78], [-5.03, -1.76, 20.4], [-7.88, -8.86, 20.71], [-7.56, -1.2, 19.76]], "relaxed_positions_A": [[-7.98, -4.79, 6.77], [-9.57, -6.38, 6.57], [-9.57, -6.38, 8.93], [-7.98, -4.79, 8.91], [-7.98, -4.79, 11.18], [-9.58, -6.38, 11.18], [-9.58, -6.38, 13.43], [-7.98, -4.8, 13.42], [-8.0, -4.78, 15.7], [-9.57, -6.39, 15.72], [-9.65, -6.43, 18.5], [-8.0, -4.8, 17.89], [-7.98, -1.6, 6.77], [-9.57, -3.19, 6.57], [-9.57, -3.19, 8.93], [-7.98, -1.6, 8.91], [-7.98, -1.6, 11.18], [-9.58, -3.19, 11.18], [-9.58, -3.2, 13.46], [-7.98, -1.6, 13.41], [-7.98, -1.61, 15.69], [-9.59, -3.19, 15.8], [-9.64, -3.19, 18.17], [-8.01, -1.64, 17.86], [-4.78, -4.79, 6.77], [-6.38, -6.38, 6.57], [-6.38, -6.38, 8.93], [-4.78, -4.79, 8.91], [-4.79, -4.79, 11.18], [-6.38, -6.38, 11.18], [-6.38, -6.38, 13.46], [-4.79, -4.79, 13.4], [-4.8, -4.79, 15.69], [-6.38, -6.39, 15.78], [-6.39, -6.38, 18.09], [-4.77, -4.79, 17.87], [-4.78, -1.6, 6.77], [-6.38, -3.19, 6.57], [-6.38, -3.19, 8.93], [-4.78, -1.6, 8.91], [-4.79, -1.6, 11.18], [-6.38, -3.19, 11.18], [-6.38, -3.2, 13.47], [-4.78, -1.59, 13.4], [-4.78, -1.59, 15.68], [-6.38, -3.19, 15.82], [-6.38, -3.12, 18.15], [-4.77, -1.59, 17.89], [-7.98, -7.98, 6.77], [-6.38, -0.0, 6.57], [-6.38, -0.0, 8.93], [-7.98, -7.98, 8.91], [-7.98, -7.98, 11.18], [-6.38, 0.0, 11.18], [-9.57, -9.58, 13.46], [-7.98, -7.98, 13.41], [-7.97, -7.97, 15.7], [-9.57, -9.57, 15.76], [-9.51, -9.51, 18.03], [-7.97, -7.94, 17.83], [-11.17, -4.79, 6.77], [-3.19, -6.38, 6.57], [-3.19, -6.38, 8.93], [-11.17, -4.79, 8.91], [-1.6, -4.79, 11.18], [-3.19, -6.38, 11.18], [-3.19, -6.39, 13.46], [-11.17, -4.79, 13.4], [-11.15, -4.81, 15.69], [-3.19, -6.39, 15.79], [-3.13, -6.38, 18.12], [-1.59, -4.81, 17.84], [-1.59, -1.6, 6.77], [-3.19, -3.19, 6.57], [-3.19, -3.19, 8.93], [-1.59, -1.6, 8.91], [-1.6, -1.6, 11.18], [-3.19, -3.19, 11.18], [-3.2, -3.19, 13.47], [-1.59, -1.59, 13.4], [-1.61, -1.58, 15.69], [-3.19, -3.2, 15.77], [-3.23, -3.21, 17.98], [-1.62, -1.56, 17.83], [-4.78, -7.98, 6.77], [-3.19, -0.0, 6.57], [-3.19, -0.0, 8.93], [-4.78, -7.98, 8.91], [-4.79, -7.98, 11.18], [-3.19, 0.0, 11.18], [-3.19, -0.0, 13.44], [-4.79, -7.98, 13.42], [-4.79, -8.01, 15.7], [-6.39, -9.58, 15.75], [-3.24, -0.05, 18.44], [-4.84, -8.05, 17.87], [-11.17, -7.98, 6.77], [-9.57, -0.0, 6.57], [-9.57, -0.0, 8.93], [-11.17, -7.98, 8.91], [-11.17, -7.98, 11.18], [0.0, 0.0, 11.18], [-9.58, -0.0, 13.45], [-11.17, -7.98, 13.41], [-11.16, -7.97, 15.7], [-12.76, -9.57, 15.79], [-9.57, -0.07, 18.16], [-11.13, -7.96, 17.85], [-2.79, -5.11, 33.92], [-3.3, -1.33, 33.31], [-8.56, -1.11, 32.98], [-1.53, -3.02, 32.16], [-1.32, -0.4, 31.58], [-3.86, -2.31, 30.82], [-9.16, -2.18, 30.6], [-2.07, -4.01, 29.61], [-1.91, -1.45, 29.31], [-8.45, -0.98, 28.39], [-9.86, -3.18, 28.08], [-1.23, -0.29, 27.13], [-2.5, -2.55, 26.9], [-9.04, -2.05, 25.96], [-10.45, -4.25, 25.64], [-1.84, -1.38, 24.71], [-3.26, -3.64, 24.48], [-9.79, -3.07, 23.47], [-9.47, -0.56, 23.19], [-2.49, -2.5, 22.55], [-5.43, -9.49, 21.73], [-10.32, -4.12, 21.05], [-9.74, -1.56, 20.62], [-2.46, -2.25, 20.31], [-1.19, -0.32, 33.92], [-4.89, -6.12, 33.31], [-10.16, -5.9, 32.98], [-3.12, -7.8, 32.16], [-2.91, -5.19, 31.58], [-5.46, -7.1, 30.82], [-10.75, -6.97, 30.6], [-3.67, -8.8, 29.61], [-3.51, -6.24, 29.31], [-10.05, -5.76, 28.39], [-11.45, -7.96, 28.08], [-2.83, -5.08, 27.13], [-4.1, -7.34, 26.9], [-10.64, -6.84, 25.96], [-12.04, -9.04, 25.64], [-3.44, -6.19, 24.69], [-4.84, -8.38, 24.35], [-11.39, -7.86, 23.43], [-11.05, -5.34, 23.22], [-4.08, -7.22, 22.27], [-3.77, -4.64, 21.9], [-12.0, -8.81, 21.0], [-11.62, -6.3, 20.7], [-4.67, -7.86, 19.81], [-8.37, -7.5, 33.92], [-8.88, -3.72, 33.31], [-4.57, -3.51, 32.98], [-7.11, -5.41, 32.16], [-6.9, -2.8, 31.58], [-9.45, -4.7, 30.82], [-5.17, -4.58, 30.6], [-7.66, -6.41, 29.61], [-7.5, -3.84, 29.31], [-4.46, -3.37, 28.39], [-5.87, -5.57, 28.08], [-6.82, -2.68, 27.13], [-8.09, -4.94, 26.9], [-5.05, -4.44, 25.96], [-6.46, -6.64, 25.64], [-7.42, -3.79, 24.69], [-8.84, -6.01, 24.44], [-5.75, -5.5, 23.42], [-5.43, -2.96, 23.21], [-8.07, -4.92, 22.38], [-7.8, -2.4, 22.06], [-6.51, -6.64, 21.05], [-6.0, -4.08, 20.78], [-8.06, -4.78, 19.88], [-6.78, -2.71, 33.92], [-10.48, -8.51, 33.31], [-6.17, -8.3, 32.98], [-5.52, -0.62, 32.16], [-8.5, -7.58, 31.58], [-11.05, -9.49, 30.82], [-6.76, -9.37, 30.6], [-6.06, -1.62, 29.61], [-9.09, -8.63, 29.31], [-6.06, -8.16, 28.39], [-4.27, -0.78, 28.08], [-8.42, -7.47, 27.13], [-6.49, -0.15, 26.9], [-6.65, -9.23, 25.96], [-4.86, -1.85, 25.64], [-9.03, -8.59, 24.7], [-7.23, -1.2, 24.42], [-4.22, -0.7, 23.39], [-7.1, -7.78, 23.21], [-6.49, -0.05, 22.29], [-9.44, -7.05, 21.93], [-4.92, -1.81, 20.91], [-8.05, -8.79, 20.65], [-7.3, -0.99, 20.14]], "largest_force_eV_per_A": 0.042}, "notes_on_the_results": {"warnings": ["The joined cell has rearranged, moving an atom of Si in TiSi₂ by 1.6 Å, and another search could end elsewhere.", "Alone, the slab of TiSi₂ has rearranged, moving an atom of Si by 1.4 Å, much as in the joined cell. Its bare levels are that slab's, and the work is measured against it."]}, "run_times": ["structure search with the learned potential PET-MAD and D3 (204 atoms): 476 s on 16 vCPUs (AMD EPYC).", "r²SCAN+rVV10 relaxation of a slab in our DFT code, 3 runs (96 to 204 atoms): 83 to 3,663 s each on 16 vCPUs (AMD EPYC).", "r²SCAN+rVV10 single point of a slab in our DFT code (204 atoms): 359 s on 60 vCPUs (Intel Xeon).", "r²SCAN+rVV10 single point of a slab in our DFT code, 2 runs (96 to 108 atoms): 69 to 198 s each on 16 vCPUs (AMD EPYC, Intel Xeon)."]}